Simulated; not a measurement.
{"material": "monolayer arsenene on Rh(110)", "family": "contacts to monolayer semiconductors", "design": {"channel": "arsenene", "contact": "Rh", "face": "(110)"}, "system": "monolayer arsenene on Rh(110)", "channel": "arsenene", "contact": "Rh", "contact_structure": "fcc", "contact_face": "(110)", "method": "One unstrained sheet on a slab of the contact, relaxed in r²SCAN+rVV10 by our DFT code, with 0.1 eV of Gaussian smearing, from a structure that the learned potential PET-MAD had chosen and relaxed. The Fermi level and the electrostatic potential are from r²SCAN+rVV10 single points in our DFT code. The work of separation is from r²SCAN+rVV10 single points on the whole and its two parts, in our DFT code. The free sheet's HSE06 band edges, from our DFT code, with corrections for spin–orbit coupling and the k-mesh from r²SCAN+rVV10 in VASP 6.6.1 (our patched build), are placed by the electrostatic potential at the sheet's innermost atoms. The values are the cells' weighted mean. The sheet can shift the work function even of this contact's underside, so that is taken from a single point on each bare slab, with the contact's atoms left in place, in r²SCAN+rVV10 in our DFT code. The change in the vacuum level is counted from that bare underside too, so it includes any change that the sheet makes by moving the contact's top atoms.", "check_against_measurements": {"summary": "Against published spectra of 18 monolayers on clean conductors (such as those of Bruix et al.), hole barriers were 0.20 eV off (root mean square, and 0.64 at worst), and the change from one channel to another 0.13 eV off, while three monolayer transistors' electron barriers (Xing et al. and Liu et al.) were 0.16 to 0.63 eV under the calculated ones. The change from one contact to another is much less sure: in those spectra it was 0.23 eV off, no better than predicting no change (0.20), and in devices, mostly of thicker flakes that were calculated as one sheet, it was 0.34 eV off against 0.42, a gain that rests on one laboratory's series, with only 5 of 14 large calculated changes measured at half their size or more. One more measured contact gave no result, as its relaxation didn't settle. A later comparison, with one spectrum each of MoSSe, WSSe, PtTe₂, phosphorene, arsenene and PbI₂ (such as that of Sakano et al.), was worse: their hole barriers were 0.38 eV off (0.73 for phosphorene), and a change of channel 0.41 eV, against 0.73 for predicting none. Beyond those, only the dichalcogenides of Mo and W, PtSe₂, InSe and GaSe were compared. The other properties, the metallic compounds and most of the other contacts weren't.", "properties": {"electron barrier": {"bar": "missed, with an error of 0.23 eV in a change of contact in spectra, against 0.20 for predicting no change, though it met the bar in devices and, over all the spectra, for a change of channel", "least_change_taken_as_resolved": "0.45 eV"}, "hole barrier": {"bar": "missed, with an error of 0.23 eV in a change of contact in spectra, against 0.20 for predicting no change, though it met the bar in devices and, over all the spectra, for a change of channel", "least_change_taken_as_resolved": "0.45 eV"}}, "failed": {"a barrier's change between two contacts, against spectra": "an error in a change of 0.23 eV, against a bar of 0.40 and 0.20 for predicting no change, though it beat that against devices"}}, "limits": "This is an ideal, clean and static contact to an undoped sheet, unlike a metal that is evaporated straight onto one. The free sheet's edges are moved rigidly, which leaves out the contact's screening of the gap and the mixing of their states. Barriers read from transistors can be far lower. Only pure Fe, Co and Ni have spin, and no charge density wave is looked for, though a contact's free top layer can relax into one. A thin slab's work function and the change in its vacuum level swing with its thickness, and the sheet can settle differently on each slab. Here the two slabs' changes are 0.13 eV apart (2.8% of the work function).", "caution": "Some of these results are doubtful; see the notes after them.", "definitions": "The electron barrier is the sheet's conduction edge less the Fermi level, and the hole barrier the Fermi level less its valence edge. The spacing is between the two facing planes of atoms. The work of separation parts the two without letting either relax.", "free_sheet": {"structure": "buckled honeycomb", "lattice_A": [3.559, 3.559], "ionisation_energy_eV": 5.683, "electron_affinity_eV": 3.578}, "values": {"electron_barrier_eV": 0.978, "hole_barrier_eV": 1.127, "work_function_of_slab_underside_eV": 4.639, "vacuum_level_change_on_adding_sheet_eV": -0.101, "rigid_work_of_separation_J_per_m2": 3.695, "spacing_between_outer_planes_A": 1.835}, "cells": [{"contact_thickness": "6 planes", "contact_strains": [0.0171, -0.0124], "area_A2": 142.64, "weight": 0.5, "values": {"electron_barrier_eV": 0.969, "hole_barrier_eV": 1.135, "work_function_of_slab_underside_eV": 4.568, "vacuum_level_change_on_adding_sheet_eV": -0.037, "rigid_work_of_separation_J_per_m2": 3.671, "spacing_between_outer_planes_A": 1.847}, "largest_force_eV_per_A": 0.033, "structure_from_learned_potential": {"cell_A": [[-1.78, 9.248, 0.0], [-14.238, -6.165, 0.0], [0.0, 0.0, 24.247]], "symbols": ["As", "As", "As", "As", "As", "As", "As", "As", "As", "As", "As", "As", "As", "As", "As", "As", "As", "As", "As", "As", "As", "As", "As", "As", "As", "As", "Rh", "Rh", "Rh", "Rh", "Rh", "Rh", "Rh", "Rh", "Rh", "Rh", "Rh", "Rh", "Rh", "Rh", "Rh", "Rh", "Rh", "Rh", "Rh", "Rh", "Rh", "Rh", "Rh", "Rh", "Rh", "Rh", "Rh", "Rh", "Rh", "Rh", "Rh", "Rh", "Rh", "Rh", "Rh", "Rh", "Rh", "Rh", "Rh", "Rh", "Rh", "Rh", "Rh", "Rh", "Rh", "Rh", "Rh", "Rh", "Rh", "Rh", "Rh", "Rh", "Rh", "Rh", "Rh", "Rh", "Rh", "Rh", "Rh", "Rh", "Rh", "Rh", "Rh", "Rh", "Rh", "Rh", "Rh", "Rh", "Rh", "Rh", "Rh", "Rh", "Rh", "Rh", "Rh", "Rh", "Rh", "Rh", "Rh", "Rh", "Rh", "Rh", "Rh", "Rh"], "positions_A": [[-15.014, 4.662, 15.025], [-12.561, 6.408, 15.78], [-16.361, 7.815, 15.715], [-14.198, 8.67, 16.409], [-10.736, 4.563, 15.607], [-8.906, 5.483, 17.05], [-13.36, 9.185, 13.983], [-11.039, 8.354, 16.078], [-14.742, 11.085, 15.869], [-12.694, 11.788, 16.964], [-8.811, 7.522, 15.708], [-7.231, 8.732, 17.167], [-10.164, 11.083, 14.741], [-9.187, 11.521, 17.029], [-5.507, 7.618, 15.813], [-3.838, 8.794, 17.214], [-7.154, 10.822, 15.826], [-5.522, 12.022, 17.223], [-8.869, 13.667, 15.822], [-7.241, 14.863, 17.247], [-1.958, 8.078, 15.819], [-0.276, 9.418, 17.098], [-3.947, 10.824, 15.815], [-2.08, 11.858, 16.968], [-5.375, 14.117, 15.829], [-3.637, 15.234, 17.205], [0.006, -0.1, 13.634], [-0.908, 4.604, 13.47], [-2.409, 1.112, 13.512], [-3.333, 5.669, 13.568], [-4.856, 2.149, 13.547], [-6.424, -1.316, 13.498], [-5.734, 6.896, 13.546], [-7.162, 3.497, 13.587], [-8.943, -0.197, 13.723], [-10.239, -3.781, 13.598], [-9.613, 4.421, 13.496], [-10.715, 2.136, 14.476], [-12.628, -2.648, 13.725], [-13.456, 1.922, 13.525], [-12.258, -4.966, 12.229], [-13.184, -0.354, 12.212], [-0.43, 2.302, 12.236], [-1.336, 6.93, 12.226], [-2.872, 3.399, 12.231], [-4.396, -0.106, 12.226], [-3.752, 8.025, 12.232], [-5.251, 4.526, 12.204], [-6.818, 0.995, 12.226], [-8.333, -2.53, 12.235], [-7.689, 5.652, 12.204], [-9.229, 2.106, 12.164], [-10.71, -1.482, 12.19], [-11.634, 3.21, 12.174], [-10.297, -3.743, 10.924], [-11.187, 0.881, 10.924], [-12.712, -2.642, 10.924], [-13.602, 1.982, 10.924], [-15.128, -1.541, 10.924], [-2.415, 1.101, 10.924], [-16.017, 3.082, 10.924], [-3.305, 5.725, 10.924], [-4.831, 2.202, 10.924], [-6.356, -1.321, 10.924], [-5.72, 6.826, 10.924], [-7.246, 3.303, 10.924], [-8.771, -0.22, 10.924], [-9.661, 4.404, 10.924], [-8.326, -2.532, 9.557], [-9.216, 2.092, 9.557], [-10.742, -1.431, 9.557], [-11.632, 3.193, 9.557], [-13.157, -0.33, 9.557], [-14.683, -3.853, 9.557], [-12.267, -4.954, 9.557], [-15.572, 0.771, 9.557], [-2.86, 3.413, 9.557], [-4.386, -0.11, 9.557], [-3.75, 8.037, 9.557], [-5.276, 4.514, 9.557], [-6.801, 0.991, 9.557], [-7.691, 5.615, 9.557], [-6.356, -1.321, 8.178], [-7.246, 3.303, 8.178], [-8.771, -0.22, 8.178], [-9.661, 4.404, 8.178], [-11.187, 0.881, 8.178], [-12.712, -2.642, 8.178], [-10.297, -3.743, 8.178], [-13.602, 1.982, 8.178], [-0.89, 4.624, 8.178], [-2.415, 1.101, 8.178], [0.0, 0.0, 8.178], [-3.305, 5.725, 8.178], [-4.831, 2.202, 8.178], [-5.72, 6.826, 8.178], [-4.386, -0.11, 7.0], [-5.276, 4.514, 7.0], [-6.801, 0.991, 7.0], [-7.691, 5.615, 7.0], [-9.216, 2.092, 7.0], [-10.742, -1.431, 7.0], [-8.326, -2.532, 7.0], [-11.632, 3.193, 7.0], [-13.157, -0.33, 7.0], [-14.683, -3.853, 7.0], [-12.267, -4.954, 7.0], [-15.572, 0.771, 7.0], [-2.86, 3.413, 7.0], [-3.75, 8.037, 7.0]]}, "structure_after_dft": {"cell_A": [[-1.78, 9.248, 0.0], [-14.238, -6.165, 0.0], [0.0, 0.0, 24.247]], "symbols": ["As", "As", "As", "As", "As", "As", "As", "As", "As", "As", "As", "As", "As", "As", "As", "As", "As", "As", "As", "As", "As", "As", "As", "As", "As", "As", "Rh", "Rh", "Rh", "Rh", "Rh", "Rh", "Rh", "Rh", "Rh", "Rh", "Rh", "Rh", "Rh", "Rh", "Rh", "Rh", "Rh", "Rh", "Rh", "Rh", "Rh", "Rh", "Rh", "Rh", "Rh", "Rh", "Rh", "Rh", "Rh", "Rh", "Rh", "Rh", "Rh", "Rh", "Rh", "Rh", "Rh", "Rh", "Rh", "Rh", "Rh", "Rh", "Rh", "Rh", "Rh", "Rh", "Rh", "Rh", "Rh", "Rh", "Rh", "Rh", "Rh", "Rh", "Rh", "Rh", "Rh", "Rh", "Rh", "Rh", "Rh", "Rh", "Rh", "Rh", "Rh", "Rh", "Rh", "Rh", "Rh", "Rh", "Rh", "Rh", "Rh", "Rh", "Rh", "Rh", "Rh", "Rh", "Rh", "Rh", "Rh", "Rh", "Rh", "Rh"], "positions_A": [[-14.151, 4.325, 14.56], [-12.096, 6.224, 15.947], [-15.947, 7.475, 15.604], [-13.895, 8.576, 16.336], [-10.272, 4.642, 15.832], [-8.462, 5.593, 17.189], [-13.288, 9.14, 13.958], [-10.817, 8.332, 16.068], [-14.472, 11.0, 15.949], [-12.313, 11.714, 16.896], [-8.546, 7.583, 15.77], [-6.923, 8.81, 17.157], [-10.046, 11.031, 14.659], [-9.014, 11.498, 16.984], [-5.306, 7.567, 15.786], [-3.627, 8.695, 17.195], [-6.937, 10.885, 15.801], [-5.225, 12.055, 17.146], [-8.631, 13.655, 15.809], [-6.937, 14.817, 17.228], [-1.66, 8.194, 15.835], [-0.243, 10.002, 17.029], [-3.665, 10.74, 15.803], [-1.959, 11.753, 17.278], [-5.053, 14.175, 15.784], [-3.211, 15.21, 17.063], [0.033, -0.118, 13.591], [-0.926, 4.632, 13.489], [-2.356, 1.138, 13.514], [-3.335, 5.651, 13.523], [-4.842, 2.139, 13.517], [-6.387, -1.374, 13.493], [-5.687, 6.915, 13.531], [-7.164, 3.526, 13.56], [-8.863, -0.269, 13.698], [-10.34, -3.746, 13.61], [-9.7, 4.423, 13.539], [-10.649, 2.059, 14.452], [-12.786, -2.699, 13.637], [-13.43, 2.037, 13.62], [-12.262, -4.956, 12.12], [-13.19, -0.314, 12.246], [-0.46, 2.318, 12.21], [-1.331, 6.938, 12.237], [-2.871, 3.404, 12.223], [-4.38, -0.104, 12.234], [-3.745, 8.032, 12.223], [-5.254, 4.516, 12.19], [-6.804, 0.977, 12.227], [-8.339, -2.542, 12.246], [-7.698, 5.646, 12.204], [-9.224, 2.121, 12.173], [-10.725, -1.495, 12.198], [-11.615, 3.208, 12.176], [-10.297, -3.743, 10.915], [-11.187, 0.881, 10.915], [-12.712, -2.642, 10.915], [-13.602, 1.982, 10.915], [-15.128, -1.541, 10.915], [-2.415, 1.101, 10.915], [-16.017, 3.082, 10.915], [-3.305, 5.725, 10.915], [-4.831, 2.202, 10.915], [-6.356, -1.321, 10.915], [-5.72, 6.826, 10.915], [-7.246, 3.303, 10.915], [-8.771, -0.22, 10.915], [-9.661, 4.404, 10.915], [-8.326, -2.532, 9.558], [-9.216, 2.092, 9.558], [-10.742, -1.431, 9.558], [-11.632, 3.193, 9.558], [-13.157, -0.33, 9.558], [-14.683, -3.853, 9.558], [-12.267, -4.954, 9.558], [-15.572, 0.771, 9.558], [-2.86, 3.413, 9.558], [-4.386, -0.11, 9.558], [-3.75, 8.037, 9.558], [-5.276, 4.514, 9.558], [-6.801, 0.991, 9.558], [-7.691, 5.615, 9.558], [-6.356, -1.321, 8.186], [-7.246, 3.303, 8.186], [-8.771, -0.22, 8.186], [-9.661, 4.404, 8.186], [-11.187, 0.881, 8.186], [-12.712, -2.642, 8.186], [-10.297, -3.743, 8.186], [-13.602, 1.982, 8.186], [-0.89, 4.624, 8.186], [-2.415, 1.101, 8.186], [0.0, 0.0, 8.186], [-3.305, 5.725, 8.186], [-4.831, 2.202, 8.186], [-5.72, 6.826, 8.186], [-4.386, -0.11, 7.01], [-5.276, 4.514, 7.01], [-6.801, 0.991, 7.01], [-7.691, 5.615, 7.01], [-9.216, 2.092, 7.01], [-10.742, -1.431, 7.01], [-8.326, -2.532, 7.01], [-11.632, 3.193, 7.01], [-13.157, -0.33, 7.01], [-14.683, -3.853, 7.01], [-12.267, -4.954, 7.01], [-15.572, 0.771, 7.01], [-2.86, 3.413, 7.01], [-3.75, 8.037, 7.01]]}}, {"contact_thickness": "7 planes", "contact_strains": [0.0171, -0.0124], "area_A2": 142.64, "weight": 0.5, "values": {"electron_barrier_eV": 0.987, "hole_barrier_eV": 1.118, "work_function_of_slab_underside_eV": 4.709, "vacuum_level_change_on_adding_sheet_eV": -0.165, "rigid_work_of_separation_J_per_m2": 3.718, "spacing_between_outer_planes_A": 1.823}, "largest_force_eV_per_A": 0.068, "structure_from_learned_potential": {"cell_A": [[-1.78, 9.248, 0.0], [-14.238, -6.165, 0.0], [0.0, 0.0, 25.601]], "symbols": ["As", "As", "As", "As", "As", "As", "As", "As", "As", "As", "As", "As", "As", "As", "As", "As", "As", "As", "As", "As", "As", "As", "As", "As", "As", "As", "Rh", "Rh", "Rh", "Rh", "Rh", "Rh", "Rh", "Rh", "Rh", "Rh", "Rh", "Rh", "Rh", "Rh", "Rh", "Rh", "Rh", "Rh", "Rh", "Rh", "Rh", "Rh", "Rh", "Rh", "Rh", "Rh", "Rh", "Rh", "Rh", "Rh", "Rh", "Rh", "Rh", "Rh", "Rh", "Rh", "Rh", "Rh", "Rh", "Rh", "Rh", "Rh", "Rh", "Rh", "Rh", "Rh", "Rh", "Rh", "Rh", "Rh", "Rh", "Rh", "Rh", "Rh", "Rh", "Rh", "Rh", "Rh", "Rh", "Rh", "Rh", "Rh", "Rh", "Rh", "Rh", "Rh", "Rh", "Rh", "Rh", "Rh", "Rh", "Rh", "Rh", "Rh", "Rh", "Rh", "Rh", "Rh", "Rh", "Rh", "Rh", "Rh", "Rh", "Rh", "Rh", "Rh", "Rh", "Rh", "Rh", "Rh", "Rh", "Rh", "Rh", "Rh", "Rh", "Rh", "Rh", "Rh"], "positions_A": [[-15.022, 4.662, 16.36], [-12.545, 6.377, 17.154], [-16.356, 7.801, 17.059], [-14.196, 8.662, 17.758], [-10.711, 4.553, 16.965], [-8.891, 5.486, 18.41], [-13.351, 9.142, 15.341], [-11.043, 8.343, 17.446], [-14.723, 11.079, 17.207], [-12.657, 11.763, 18.297], [-8.812, 7.521, 17.06], [-7.229, 8.726, 18.516], [-10.159, 11.082, 16.054], [-9.199, 11.509, 18.361], [-5.502, 7.613, 17.162], [-3.832, 8.789, 18.566], [-7.157, 10.814, 17.168], [-5.527, 12.009, 18.572], [-8.86, 13.666, 17.18], [-7.226, 14.861, 18.601], [-1.95, 8.069, 17.172], [-0.255, 9.424, 18.427], [-3.948, 10.815, 17.163], [-2.084, 11.848, 18.321], [-5.37, 14.106, 17.174], [-3.633, 15.22, 18.553], [-0.005, -0.106, 14.996], [-0.909, 4.604, 14.82], [-2.414, 1.103, 14.867], [-3.328, 5.678, 14.928], [-4.849, 2.156, 14.906], [-6.424, -1.312, 14.853], [-5.737, 6.889, 14.904], [-7.147, 3.516, 14.953], [-8.957, -0.218, 15.099], [-10.232, -3.779, 14.96], [-9.607, 4.422, 14.855], [-10.723, 2.116, 15.801], [-12.609, -2.622, 15.138], [-13.476, 1.935, 14.878], [-12.258, -4.96, 13.59], [-13.179, -0.35, 13.573], [-0.43, 2.302, 13.595], [-1.335, 6.93, 13.579], [-2.871, 3.396, 13.589], [-4.398, -0.105, 13.582], [-3.756, 8.02, 13.586], [-5.245, 4.53, 13.557], [-6.818, 0.997, 13.585], [-8.332, -2.533, 13.591], [-7.687, 5.658, 13.558], [-9.231, 2.111, 13.515], [-10.708, -1.493, 13.533], [-11.638, 3.214, 13.527], [-10.297, -3.743, 12.237], [-11.187, 0.881, 12.237], [-12.712, -2.642, 12.237], [-13.602, 1.982, 12.237], [-15.128, -1.541, 12.237], [-2.415, 1.101, 12.237], [-16.017, 3.082, 12.237], [-3.305, 5.725, 12.237], [-4.831, 2.202, 12.237], [-6.356, -1.321, 12.237], [-5.72, 6.826, 12.237], [-7.246, 3.303, 12.237], [-8.771, -0.22, 12.237], [-9.661, 4.404, 12.237], [-8.326, -2.532, 10.92], [-9.216, 2.092, 10.92], [-10.742, -1.431, 10.92], [-11.632, 3.193, 10.92], [-13.157, -0.33, 10.92], [-14.683, -3.853, 10.92], [-12.267, -4.954, 10.92], [-15.572, 0.771, 10.92], [-2.86, 3.413, 10.92], [-4.386, -0.11, 10.92], [-3.75, 8.037, 10.92], [-5.276, 4.514, 10.92], [-6.801, 0.991, 10.92], [-7.691, 5.615, 10.92], [-6.356, -1.321, 9.556], [-7.246, 3.303, 9.556], [-8.771, -0.22, 9.556], [-9.661, 4.404, 9.556], [-11.187, 0.881, 9.556], [-12.712, -2.642, 9.556], [-10.297, -3.743, 9.556], [-13.602, 1.982, 9.556], [-0.89, 4.624, 9.556], [-2.415, 1.101, 9.556], [0.0, 0.0, 9.556], [-3.305, 5.725, 9.556], [-4.831, 2.202, 9.556], [-5.72, 6.826, 9.556], [-4.386, -0.11, 8.207], [-5.276, 4.514, 8.207], [-6.801, 0.991, 8.207], [-7.691, 5.615, 8.207], [-9.216, 2.092, 8.207], [-10.742, -1.431, 8.207], [-8.326, -2.532, 8.207], [-11.632, 3.193, 8.207], [-13.157, -0.33, 8.207], [-14.683, -3.853, 8.207], [-12.267, -4.954, 8.207], [-15.572, 0.771, 8.207], [-2.86, 3.413, 8.207], [-3.75, 8.037, 8.207], [-2.415, 1.101, 7.0], [-3.305, 5.725, 7.0], [-4.831, 2.202, 7.0], [-5.72, 6.826, 7.0], [-7.246, 3.303, 7.0], [-8.771, -0.22, 7.0], [-6.356, -1.321, 7.0], [-9.661, 4.404, 7.0], [-11.187, 0.881, 7.0], [-12.712, -2.642, 7.0], [-10.297, -3.743, 7.0], [-13.602, 1.982, 7.0], [-15.128, -1.541, 7.0], [-14.238, -6.165, 7.0]]}, "structure_after_dft": {"cell_A": [[-1.78, 9.248, 0.0], [-14.238, -6.165, 0.0], [0.0, 0.0, 25.601]], "symbols": ["As", "As", "As", "As", "As", "As", "As", "As", "As", "As", "As", "As", "As", "As", "As", "As", "As", "As", "As", "As", "As", "As", "As", "As", "As", "As", "Rh", "Rh", "Rh", "Rh", "Rh", "Rh", "Rh", "Rh", "Rh", "Rh", "Rh", "Rh", "Rh", "Rh", "Rh", "Rh", "Rh", "Rh", "Rh", "Rh", "Rh", "Rh", "Rh", "Rh", "Rh", "Rh", "Rh", "Rh", "Rh", "Rh", "Rh", "Rh", "Rh", "Rh", "Rh", "Rh", "Rh", "Rh", "Rh", "Rh", "Rh", "Rh", "Rh", "Rh", "Rh", "Rh", "Rh", "Rh", "Rh", "Rh", "Rh", "Rh", "Rh", "Rh", "Rh", "Rh", "Rh", "Rh", "Rh", "Rh", "Rh", "Rh", "Rh", "Rh", "Rh", "Rh", "Rh", "Rh", "Rh", "Rh", "Rh", "Rh", "Rh", "Rh", "Rh", "Rh", "Rh", "Rh", "Rh", "Rh", "Rh", "Rh", "Rh", "Rh", "Rh", "Rh", "Rh", "Rh", "Rh", "Rh", "Rh", "Rh", "Rh", "Rh", "Rh", "Rh", "Rh", "Rh"], "positions_A": [[-14.141, 4.314, 15.899], [-12.086, 6.212, 17.309], [-15.911, 7.442, 16.949], [-13.874, 8.548, 17.708], [-10.268, 4.609, 17.194], [-8.451, 5.556, 18.542], [-13.299, 9.114, 15.329], [-10.792, 8.31, 17.43], [-14.436, 10.986, 17.313], [-12.277, 11.676, 18.254], [-8.527, 7.539, 17.118], [-6.897, 8.762, 18.498], [-10.001, 11.008, 15.964], [-9.002, 11.446, 18.315], [-5.267, 7.539, 17.124], [-3.588, 8.667, 18.532], [-6.919, 10.835, 17.14], [-5.207, 12.0, 18.486], [-8.611, 13.618, 17.172], [-6.898, 14.787, 18.562], [-1.621, 8.149, 17.167], [-0.214, 10.0, 18.357], [-3.625, 10.708, 17.141], [-1.937, 11.734, 18.634], [-5.03, 14.116, 17.108], [-3.191, 15.143, 18.39], [0.029, -0.109, 14.961], [-0.933, 4.639, 14.855], [-2.369, 1.113, 14.876], [-3.33, 5.687, 14.89], [-4.83, 2.162, 14.883], [-6.393, -1.355, 14.854], [-5.711, 6.887, 14.892], [-7.149, 3.554, 14.934], [-8.891, -0.292, 15.084], [-10.328, -3.748, 14.98], [-9.689, 4.43, 14.91], [-10.613, 2.036, 15.799], [-12.785, -2.716, 14.998], [-13.425, 2.018, 14.993], [-12.264, -4.966, 13.469], [-13.183, -0.324, 13.589], [-0.462, 2.31, 13.567], [-1.325, 6.941, 13.592], [-2.869, 3.402, 13.579], [-4.379, -0.098, 13.593], [-3.751, 8.022, 13.581], [-5.246, 4.518, 13.538], [-6.809, 0.983, 13.589], [-8.346, -2.543, 13.598], [-7.703, 5.658, 13.552], [-9.226, 2.133, 13.523], [-10.728, -1.5, 13.547], [-11.613, 3.208, 13.536], [-10.297, -3.743, 12.229], [-11.187, 0.881, 12.229], [-12.712, -2.642, 12.229], [-13.602, 1.982, 12.229], [-15.128, -1.541, 12.229], [-2.415, 1.101, 12.229], [-16.017, 3.082, 12.229], [-3.305, 5.725, 12.229], [-4.831, 2.202, 12.229], [-6.356, -1.321, 12.229], [-5.72, 6.826, 12.229], [-7.246, 3.303, 12.229], [-8.771, -0.22, 12.229], [-9.661, 4.404, 12.229], [-8.326, -2.532, 10.92], [-9.216, 2.092, 10.92], [-10.742, -1.431, 10.92], [-11.632, 3.193, 10.92], [-13.157, -0.33, 10.92], [-14.683, -3.853, 10.92], [-12.267, -4.954, 10.92], [-15.572, 0.771, 10.92], [-2.86, 3.413, 10.92], [-4.386, -0.11, 10.92], [-3.75, 8.037, 10.92], [-5.276, 4.514, 10.92], [-6.801, 0.991, 10.92], [-7.691, 5.615, 10.92], [-6.356, -1.321, 9.566], [-7.246, 3.303, 9.566], [-8.771, -0.22, 9.566], [-9.661, 4.404, 9.566], [-11.187, 0.881, 9.566], [-12.712, -2.642, 9.566], [-10.297, -3.743, 9.566], [-13.602, 1.982, 9.566], [-0.89, 4.624, 9.566], [-2.415, 1.101, 9.566], [0.0, 0.0, 9.566], [-3.305, 5.725, 9.566], [-4.831, 2.202, 9.566], [-5.72, 6.826, 9.566], [-4.386, -0.11, 8.22], [-5.276, 4.514, 8.22], [-6.801, 0.991, 8.22], [-7.691, 5.615, 8.22], [-9.216, 2.092, 8.22], [-10.742, -1.431, 8.22], [-8.326, -2.532, 8.22], [-11.632, 3.193, 8.22], [-13.157, -0.33, 8.22], [-14.683, -3.853, 8.22], [-12.267, -4.954, 8.22], [-15.572, 0.771, 8.22], [-2.86, 3.413, 8.22], [-3.75, 8.037, 8.22], [-2.415, 1.101, 7.018], [-3.305, 5.725, 7.018], [-4.831, 2.202, 7.018], [-5.72, 6.826, 7.018], [-7.246, 3.303, 7.018], [-8.771, -0.22, 7.018], [-6.356, -1.321, 7.018], [-9.661, 4.404, 7.018], [-11.187, 0.881, 7.018], [-12.712, -2.642, 7.018], [-10.297, -3.743, 7.018], [-13.602, 1.982, 7.018], [-15.128, -1.541, 7.018], [-14.238, -6.165, 7.018]]}}], "notes_on_the_results": {"notes": ["in the first cell, the contact's top atoms have rearranged, by up to 1.46 Å over the learned potential's relaxation and DFT's, while the slab's underside was held flat, so the barriers and the step in the vacuum level include any change that this makes in the contact", "in the first cell, the atoms of the sheet's lowest plane lie from 0.33 to 2.32 Å over the contact's top plane, and the barriers are means over places that differ by up to 0.30 eV", "in the second cell, the contact's top atoms have rearranged, by up to 1.44 Å over the learned potential's relaxation and DFT's, while the slab's underside was held flat, so the barriers and the step in the vacuum level include any change that this makes in the contact", "in the second cell, the atoms of the sheet's lowest plane lie from 0.34 to 2.32 Å over the contact's top plane, and the barriers are means over places that differ by up to 0.27 eV", "a bond in the sheet has changed by over 10%, so the barriers only say where the free sheet's edges would lie"]}, "run_times": ["starting structure from the learned potential PET-MAD, 2 runs (110 to 124 atoms): 169 to 275 s each on 16 vCPUs (AMD EPYC).", "r²SCAN+rVV10 relaxation in our DFT code, 3 runs (110 to 124 atoms): 348 to 5,480 s each on 60 vCPUs (AMD EPYC, Intel Xeon).", "r²SCAN+rVV10 single point in our DFT code, 2 runs (110 to 124 atoms): 392 to 419 s each on 60 vCPUs (Intel Xeon).", "r²SCAN+rVV10 single points on the whole and its two parts in our DFT code, 2 runs (110 to 124 atoms): 217 to 224 s each on 60 vCPUs (AMD EPYC).", "single point in r²SCAN+rVV10, in our DFT code, 2 runs (84 to 98 atoms): 129 to 275 s each on 16 vCPUs (AMD EPYC, Intel Xeon)."]}